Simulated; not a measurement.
{"formula": "Ru5Al6Ge", "space_group": "Immm", "property": "optical response and colour of a metal", "method": {"name": "r²SCAN", "program": "dft", "known_error": "In our tests on 21 metals, its reflectance near 633 nm missed the measured one by 4 percentage points in the median, but by 19 to 28 in copper, TiN and AuAl₂, and in an earlier test by 38 in VN."}, "notes": ["The spectrum is that of independent particles, without local fields or spin–orbit coupling. The free electrons' damping isn't calculated, but taken as 0.1 eV. The transitions between bands are smeared by 0.1 eV, and their lifetimes, which would smooth peaks and dips, are left out.", "A reflectance is a flat surface's at normal incidence, and the colour is that of its mirror reflection in daylight. They and ε are means over polarisations. The film is free-standing and has that mean ε, and the sunlight is AM1.5G. The sphere is far smaller than the wavelength, and a value for a range is a mean over photon energy.", "The lowest plasmon is taken as the first energy at which ε₁ rises through zero with an ε₂ under 2, or under 5 if that zero is sharp. The strongest peak of energy loss can lie far higher. Over 8 eV ε₁ often grazes zero, so the plasmon can be many eV wide, and another zero could have counted. Its energy hasn't been tested against measurement."], "structure": {"cell": {"a": 4.215, "b": 6.208, "c": 12.403}, "sites": [["Ru", "2a", 0, 0, 0], ["Ru", "4i", 0, 0, 0.3517], ["Ru", "4j", 0.5, 0, 0.1719], ["Al", "4h", 0, 0.2848, 0.5], ["Al", "8l", 0, 0.232, 0.1744], ["Ge", "2d", 0.5, 0, 0.5]], "relaxed_in": "r²SCAN", "starting_structure": "a calculated one from the Alexandria database"}, "values": {"unscreened_plasma_energy_of_free_electrons_eV": 3.86, "least_unscreened_plasma_energy_over_polarisations_eV": 3.51, "polarisation_of_plasmon_and_onset": "along a", "lowest_plasmon_eV": 22.39, "interband_onset_eV": null, "reflectance_percent": {"450 nm": 46, "550 nm": 52, "633 nm": 54, "650 nm": 54}, "permittivity_at_633_nm": {"ε1": 2.1, "ε2": 22}, "interband_ε2": {"0.5 eV": 23, "0.75 eV": 26, "1 eV": 25, "1.25 eV": 27, "1.5 eV": 26, "2 eV": 22, "3 eV": 12, "5 eV": 8.7}, "colour_CIELAB": {"L*": 77, "a*": 0, "b*": 7, "C*": 7}, "sunlight_absorbed_by_an_opaque_piece_percent": 47, "daylight_through_a_10_nm_film_percent": 25, "width_of_hyperbolic_range_eV": 0.0, "absorption_of_a_small_sphere_in_water_um2_per_um3": {"400 to 700 nm": 16, "700 to 1350 nm": 4.8}, "mean_interband_ε2_from_800_to_2500_nm": 26}, "ground_state": {"method": "r²SCAN", "program": "dft", "energy_above_hull_meV_per_atom": 62, "magnetic_order": "none"}, "notes_on_the_results": {"notes": ["The free electrons' plasma energy is 3.86 eV (4.1 along a, 4.0 along b and 3.5 along c). The plasmon is given for light polarised along a, where the crystal conducts best. That polarisation's ε₁ first rises through zero at 0.73 eV, but with an ε₂ of 28 that is too damped to count as a plasmon. The lowest zero that is sharp, or has little loss, is the plasmon at 22.39 eV.", "Up to 8 eV, the mean ε₂ of the transitions between bands has a local peak of 28 at 1.4 eV. For light polarised along a, the ε₂ of the transitions between bands is already over 1 at 0.3 eV, the lowest energy that is looked at, so no onset is given. A clear window, in which it stays under 1 just above the plasmon, is looked for only where the plasmon lies under 5 eV.", "At 633 nm, by axis, ε is 6.6 + 24i along a, −3.5 + 24i along b and 3.4 + 19i along c. Depending on the polarisation, it reflects 53% along a, 60% along b and 50% along c, a contrast of 10 points.", "The absorption of a small sphere of it in water has no strong, clear peak between 0.5 and 5 eV, but rises to 38 μm² per μm³ by 5 eV. The sphere's plasmon needs ε₁ near −3.5 and a small ε₂.", "From 1.58 eV to 3.16 eV, ε₁ is negative for one polarisation and positive for another, and that is the widest of several such stretches. But to count as hyperbolic it has to be larger in size than ε₂ in both, and no such range is 0.05 eV wide. Within that stretch it comes nearest at 2.47 eV, where ε is 1.2 + 15i along a, −3.2 + 13i along b and 3.4 + 15i along c."]}, "run_times": {"this_property": ["r²SCAN single point with independent-particle optics (12 atoms, 360 k-points, 180-point k-mesh for the optics, 133 bands, k·p interpolation between the k-points): 2.3 min on 4 vCPUs (AMD EPYC)."]}}